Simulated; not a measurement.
{"material": "amorphous Si₆₆Zn₁₈Al₁₆ oxide", "nominal_atomic_percent": {"Al": 5.84, "O": 63.5, "Si": 24.09, "Zn": 6.57}, "how_its_cells_were_made": "The learned potential PET-MAD-S 1.6 cooled 6 melts of about 101 atoms (starting temperature 4000 to 4400 K) at 89 to 96 K/ps, with its pressure corrected to DFT's, to 45% of their starting temperature, and then to 300 K in a few ps. VASP, in r²SCAN+rVV10 without spin, then relaxed each glass's atoms and volume at 0 K. Springs kept the hot anions from pairing. So fast a quench leaves more disorder than a real glass has, and the composition may really crystallise or unmix.", "cell": "Number 4 of 6. One cell's values scatter about the glass's.", "atoms_in_the_cell": {"Al": 6, "O": 63, "Si": 24, "Zn": 6}, "structure": {"method": "A learned potential's quench, last relaxed in r²SCAN+rVV10 by our DFT code.", "cubic_cell_side_angstrom": 11.009, "positions_angstrom": {"Al": [[0.51, 10.29, 9.75], [7.74, 7.15, 1.08], [9.98, 6.66, 2.77], [4.86, 7.08, 2.75], [8.21, 6.13, 9.12], [3.03, 8.42, 10.19]], "O": [[9.3, 0.62, 6.39], [3.53, 0.43, 6.19], [5.78, 4.0, 0.47], [3.43, 0.13, 2.63], [7.64, 5.69, 5.23], [0.31, 4.46, 8.65], [10.24, 5.48, 4.14], [1.94, 8.96, 2.54], [8.15, 6.19, 2.59], [9.39, 7.31, 9.47], [9.8, 2.86, 3.24], [6.57, 9.67, 8.12], [0.19, 1.07, 4.5], [5.96, 10.9, 4.89], [5.75, 6.45, 1.41], [1.53, 5.58, 5.58], [0.64, 0.76, 10.59], [10.52, 9.59, 5.38], [0.26, 6.0, 10.77], [7.4, 5.99, 10.73], [5.01, 0.31, 9.29], [7.27, 2.95, 5.03], [2.49, 4.8, 9.99], [2.44, 10.05, 9.61], [8.49, 0.58, 3.19], [9.91, 2.3, 8.21], [4.8, 2.21, 1.99], [4.67, 8.9, 10.59], [0.34, 8.73, 10.51], [8.27, 8.63, 6.49], [3.59, 9.12, 4.54], [4.95, 4.69, 5.55], [2.56, 7.44, 0.55], [2.71, 1.34, 8.53], [3.9, 5.22, 7.73], [0.72, 6.64, 2.5], [7.01, 6.89, 8.14], [4.59, 8.8, 2.19], [2.07, 2.71, 6.4], [7.47, 2.71, 1.96], [0.99, 0.29, 6.8], [1.39, 3.45, 3.78], [10.16, 10.63, 8.68], [4.82, 2.26, 4.84], [5.91, 1.16, 7.04], [10.41, 7.05, 6.24], [3.2, 6.53, 2.92], [9.57, 7.39, 1.09], [6.2, 7.48, 3.84], [5.65, 7.93, 6.44], [4.84, 5.93, 9.95], [2.83, 7.28, 8.92], [0.48, 3.39, 0.08], [7.77, 0.84, 8.71], [8.99, 7.82, 4.14], [0.82, 1.63, 2.04], [5.57, 10.91, 1.1], [5.77, 4.21, 3.19], [9.55, 1.71, 0.87], [7.02, 8.71, 0.96], [10.18, 4.33, 6.37], [3.38, 1.02, 0.11], [8.66, 4.6, 8.52]], "Si": [[3.32, 9.61, 3.08], [10.94, 5.63, 5.63], [2.31, 1.26, 6.94], [5.99, 3.26, 1.89], [6.3, 0.24, 8.33], [7.62, 6.74, 4.07], [3.41, 0.41, 9.62], [5.55, 9.31, 0.84], [8.8, 1.85, 2.3], [4.28, 0.82, 1.43], [5.77, 3.58, 4.72], [0.39, 2.3, 3.44], [0.15, 1.86, 0.58], [10.79, 0.15, 5.74], [9.98, 3.89, 7.97], [9.59, 8.31, 5.64], [3.43, 5.82, 9.14], [5.84, 5.54, 0.08], [4.98, 0.92, 5.72], [9.28, 0.81, 8.09], [0.89, 4.64, 10.16], [10.46, 7.41, 10.65], [2.06, 7.42, 2.03], [6.91, 8.3, 7.36]], "Zn": [[7.66, 0.95, 4.83], [5.45, 6.02, 6.81], [1.87, 5.21, 3.65], [2.96, 4.31, 6.34], [8.79, 4.09, 4.73], [5.39, 9.08, 5.0]]}}, "density": {"method": "The volume that VASP's r²SCAN+rVV10 gave after the learned potential's quench.", "known_error": "It was 4% from the measured density (root mean square) in 45 oxide glasses and dense films.", "g_per_cm3": 2.78}, "thermal_conductivity": {"method": "Calculated by the harmonic theory of Allen and Feldman, in r²SCAN+rVV10 without spin, by our plane-wave PAW DFT code. That relaxed the cell's atoms again at its volume, to 0.003 eV/Å, and found its force constants by perturbation theory, at 500 eV and Γ. They were interpolated to 4×4×4 wavevectors, with the long-ranged forces of the Born charges. A mode's diffusivity sums its couplings to the others by the heat flux, and we gave that sum's delta function a Gaussian's standard deviation of 1.4 meV, which is four spacings of the lower half of the modes. The modes have Bose–Einstein statistics, and the structure is frozen at every temperature. Anharmonicity, the long free paths of sound waves, any electrons' heat and a film's interfaces are left out.", "known_error": "It usually reads low, and it failed its check on films. For about 55 bulk oxide glasses at room temperature, it gave a median 0.8 of the measured value, and 0.65 to 1.1 for eight in ten. About a quarter of those were measured as diffusivities, which we multiplied by our own heat capacities. For 19 oxide and nitride films the median was 0.8 too, but that range was 0.5 to 1.6, and it predicted the changes between one laboratory's films no better than assuming none. In–Zn and In–Ga–Zn oxides read 0.45 to 0.75, and no oxide of Hf or Zr could be checked. Other temperatures are nearly unchecked, and the cold values can be much lower still, as Si₃N₄'s was at 100 K.", "at_300_k_w_per_m_k": 0.873, "along_x_y_and_z_at_300_k_w_per_m_k": [0.898, 0.942, 0.779], "by_temperature_w_per_m_k": {"100 K": 0.417, "150 K": 0.591, "200 K": 0.715, "250 K": 0.805, "300 K": 0.873, "400 K": 0.966, "500 K": 1.02, "600 K": 1.06}}, "dielectric_response": {"method": "Perturbation theory in r²SCAN+rVV10 by our DFT code, on a shifted 2×2×2 mesh, with the ions' part from the harmonic modes at Γ. One soft mode can dominate that part in a cell.", "known_error": "These weren't themselves checked against measurements. In 356 oxide cells both constants were a median 2% above those of a method in VASP, whose static constant erred by about 25% against measured oxides. That one was 1.6 to 1.8 times too high for five of nine films with much La or Zr, and only 0.4 to 0.6 of the four highest measured constants, those of Nb₂O₅, SrTa₂O₆, LaLuO₃ and a bismuth borate.", "electronic_dielectric_constant": 2.43, "static_dielectric_constant": 5.52, "mean_born_charges_e": {"Al": 2.77, "O": -1.67, "Si": 3.18, "Zn": 2.03}}, "run_times": ["r²SCAN+rVV10 relaxation, perturbation theory with a field and Allen–Feldman sums in our DFT code (99 atoms): 386 s on 16 vCPUs (AMD EPYC)."]}